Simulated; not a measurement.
{"formula": "Sr3Co2O5Cl2", "space_group": "Imm2", "property": "band gap and magnetic moments under pressure", "method": {"name": "r²SCAN+U (U = 2.3 eV on Co), from cells of slightly less and more volume with the shape and atoms relaxed, at 0 K", "program": "dft", "known_error": "In our tests of r²SCAN on nine mostly stiff crystals without moments, the gap's dE/d ln V was on average 1.0 eV from the measured one and its dE/dP 7 meV per GPa, though a soft crystal's error per GPa can be many times that, and those tests say nothing of a magnet's slopes."}, "notes": ["The remaining notes are on the crystal's structure and ground state.", "In our tests on oxides, the gap in r²SCAN with a U missed measured ones by 0.5 eV on average, and was about as often too wide as too narrow.", "r²SCAN+U can choose the wrong magnetic order, or give one to a crystal that really has none.", "With a U, an order of the d orbitals can distort a crystal far more than it really does."], "caution": "Some of these results are doubtful; see the notes after them.", "structure": {"cell": {"a": 4.075, "b": 23.987, "c": 3.76}, "sites": [["Sr", "2a", 0, 0, 0], ["Sr", "4d", 0, 0.1552, 0.0044], ["Co", "4d", 0, 0.4218, 0.0071], ["O", "2b", 0, 0.5, 0.973], ["O", "4d", 0, 0.0847, 0.5039], ["O", "4d", 0, 0.4076, 0.4985], ["Cl", "4d", 0, 0.2961, 0.0031]], "relaxed_in": "r²SCAN+U (U = 2.3 eV on Co)", "starting_structure": "a measured one from the Crystallography Open Database"}, "values": {"gap_slope_with_pressure_meV_per_GPa": 6.9, "gap_slope_with_log_volume_eV": -0.43, "least_direct_gap_slope_with_log_volume_eV": -0.18, "log_moment_slope_with_log_volume": 0.08, "hydrostatic_bulk_modulus_GPa": 62.4}, "ground_state": {"method": "r²SCAN+U", "program": "dft", "energy_above_hull_meV_per_atom": 16, "band_gap_eV": 1.36, "magnetic_order": "antiferromagnetic"}, "notes_on_the_results": {"notes": ["With 2% less and more volume (steps of 0.02 in ln V), and the shape and atoms relaxed, in the same magnetic order, the pressure changes by +1.46 and −1.03 GPa, which is a bulk modulus of 62.4 GPa. Each 1% of volume changes a by 0.13%, b by 0.74% and c by 0.13%.", "The r²SCAN+U gap changes by +10 meV when squeezed and by −7 meV when stretched, so dE/d ln V is −0.43 eV and dE/dP is 6.9 meV per GPa.", "The least direct gap changes by +5 meV when squeezed and by −2 meV when stretched, so its dE/d ln V is −0.18 eV and its dE/dP is 2.8 meV per GPa. The two sides differ, so that slope is rough.", "The integral of the spin density's size, which is 0.54 μB per atom, changes by −0.15% when squeezed and by +0.16% when stretched, so d ln m/d ln V is 0.08.", "A slope of under 1 eV in the volume is within the method's error, so even its sign is unsure.", "The remaining notes are on the crystal's structure and ground state.", "The crystal's relaxation began in space group I4/mmm with 12 atoms in the primitive cell, and didn't keep that symmetry."]}, "run_times": {"this_property": ["r²SCAN+U relaxation in a fixed cell, 11 runs (24 atoms, 120 k-points, spin-polarised): from 59 s (1 step) to 3.0 min (6 steps) on 16 vCPUs (AMD EPYC), summing to 26 min.", "r²SCAN+U single point with band energies, 3 runs (24 atoms, 120 k-points, bands at 58 k-points, spin-polarised): 79 to 92 s each on 16 vCPUs (AMD EPYC), summing to 4.2 min.", "Together these used 8.1 vCPU-hours."]}}